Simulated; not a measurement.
{"formula": "KMnAs", "space_group": "P4/nmm", "property": "surface energy and band edges", "of": {"face": "(0 0 1)", "termination": "K, with As at 1.32 Å beneath it as cut"}, "method": {"name": "r²SCAN+rVV10 on a slab, with HSE06 for the band edges that are marked so", "program": "dft", "known_error": "Magnets with a gap are untested, and on ten faces of other crystals ionisation energies were on average 0.8 eV too low in r²SCAN and 0.4 eV off in HSE06, and up to 1.7 and 1.1 too low."}, "notes": ["The slab was started in the crystal's magnetic order, and no other was tried at the face.", "The band edges are the crystal's own, and leave out the face's states in the gap.", "The moments are sizes, for each element's outermost atoms, however deep those lie. Each is within a sphere whose radius is about 0.4 of its atom's shortest bond, so a change in that bond at the face changes the value by that alone.", "The cut breaks 10.7 K–As (3.57 Å) bonds per nm², for the two new faces together.", "The slab's atoms weren't shaken in DFT, so any distortion that orders the orbitals at the face may have been missed. In our tests with a U on six faces whose ions have a choice of orbitals, shaking lowered two surface energies, by 12 and 23%.", "The slab is bare and stoichiometric. A learned potential (PET-OMat) chose its cut and starting positions, from which r²SCAN+rVV10 relaxed it, with its middle held. A reconstruction may have been missed.", "The remaining notes are on the crystal's structure and ground state.", "Without a U, the gap in r²SCAN+rVV10 of a compound with moments on an open d shell can be several times too narrow.", "r²SCAN+rVV10 can choose the wrong magnetic order, or give one to a crystal that really has none."], "caution": "Some of these results are doubtful; see the notes after them.", "values": {"surface_energy_J_per_m2": 0.22, "ionisation_energy_eV": 1.63, "electron_affinity_eV": 0.31, "ionisation_energy_hse06_eV": 1.8, "electron_affinity_hse06_eV": -0.08, "gap_at_face_eV": 0.52, "empty_surface_states_below_conduction_bottom_eV": 0.81, "tensile_surface_stress_averaged_over_directions_N_per_m": 0.5, "outer_atoms_move_out_from_slab_middle_A": {"K": 0.01}, "moment_within_spheres_of_topmost_atoms_μB": {"Mn": 4.05}, "their_moment_within_spheres_in_the_crystal_μB": {"Mn": 4.06}}, "structure": {"origin_choice": 2, "cell": {"a": 4.328, "c": 7.751}, "sites": [["K", "2c", 0.25, 0.25, 0.3547], ["Mn", "2a", 0.75, 0.25, 0], ["As", "2c", 0.25, 0.25, 0.8152]], "relaxed_in": "r²SCAN+rVV10", "starting_structure": "a calculated one from the Materials Project", "slab": {"atoms": 24, "thickness_A": 31.0, "surface_cell": {"a": 4.33, "b": 4.33, "gamma": 90.0}}}, "ground_state": {"method": "r²SCAN+rVV10", "program": "dft", "energy_above_hull_meV_per_atom": 0, "magnetic_order": "antiferromagnetic"}, "notes_on_the_results": {"notes": ["The ionisation energy lies outside the usual range, so it may be wrong.", "The lowest of the face's empty states lies only 1.12 eV under the vacuum level, and so may reach well outside the face."]}, "run_times": {"this_property": ["The learned potential PET-OMat, first guess at the structure, which DFT may not use (12 atoms): 13 s on 4 vCPUs (AMD EPYC).", "The learned potential PET-OMat, screening and relaxations of candidate slabs (at most 96 atoms, 12 faces): 2.7 min on 16 vCPUs (Intel Xeon).", "r²SCAN+rVV10 relaxation in a fixed cell, 2 runs (spin-polarised, cell with vacuum): 17 s (12 atoms, 16 k-points, 4 steps) and 27 s (24 atoms, 36 k-points, 2 steps) on 16 vCPUs (AMD EPYC).", "r²SCAN+rVV10 single point, 3 runs (spin-polarised): from 7 s (12 atoms, 147 k-points) to 27 s (24 atoms, 49 k-points, cell with vacuum) on 16 vCPUs (AMD EPYC), summing to 46 s.", "r²SCAN+rVV10 single point (12 atoms, 16 k-points, spin-polarised, cell with vacuum): 16 s on 4 vCPUs (AMD EPYC).", "r²SCAN+rVV10 single point with band energies (24 atoms, 49 k-points, bands at 39 k-points, spin-polarised, cell with vacuum): 54 s on 16 vCPUs (AMD EPYC).", "r²SCAN+rVV10 single point with band energies (12 atoms, 36 k-points, bands at 1 k-point, spin-polarised): 14 s on 4 vCPUs (AMD EPYC).", "HSE06 single point with band energies (12 atoms, 36 k-points, bands at 2 k-points, spin-polarised): 31 s on 16 vCPUs (AMD EPYC).", "HSE06 single point (12 atoms, 16 k-points, spin-polarised, cell with vacuum): 62 s on 16 vCPUs (AMD EPYC).", "Together these used 1.8 vCPU-hours."]}}